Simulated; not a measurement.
{"formula": "RbPoO2(OH)", "space_group": "P-1", "property": "orbital make-up of the electronic states", "method": {"name": "r²SCAN, with Löwdin's projections of the states", "program": "our DFT code", "known_error": "In our tests on 61 crystals, our DFT code and VASP agreed within 0.05 eV on a centre and 1 point on a share nine times in ten, but another choice of orbitals often changes a share by 10 to 60% of itself, and typically moves a centre by 0.1 eV, or by 0.3 for an early metal's d and 0.7 for a metal's p."}, "notes": ["Our DFT code projects the states on free atoms' orbitals, made orthogonal by Löwdin's method, and our own script averages over energy, so counts and shares are approximate.", "A shell's centre is the mean energy of the middle 80% of its filled states, over all its element's atoms, and its marks are the means around their 10% and 90% points. Its count includes its share of the bonds, so a formally empty shell has one too.", "What a shell has below the lowest energy that is counted, as in the 2s bands of N, O and F, is left out, so its count can be short.", "Energies are from the valence-band top, and states are counted down to −12 eV, or −17 for Rb 4p. A shell may have gaps between its marks, so its centre is a mean and needn't be a level. Weight in a distant band can pull a mark far out, and the centre too.", "The shares of the highest filled and the lowest empty state are means over any states that are degenerate with them. Those within 0.3 eV can differ, since a flatter band nearby can outweigh that state.", "The rest of the states lies in shells that aren't named, such as most elements' outer s, or in no orbital, as between the atoms. Most metals' empty p shells aren't projected on, so their neighbours' counts and shares take in part of that weight.", "These states are calculated without spin–orbit coupling, which would split Po 6p and Rb 4p.", "The remaining notes are on the crystal's structure and ground state.", "Nearly all the compounds of Po from which the hull is built are copies of like elements' compounds, so a missing competing phase is likelier than usual.", "Without spin–orbit coupling, the gap in r²SCAN of a compound of Pb, Bi or Po can be far wider than the real one, as it is in PbTe and Bi₂Te₃.", "With spin–orbit coupling a gap in r²SCAN is usually too narrow, so it needn't be nearer the real one than the gap without."], "values": {"filled_shells": {"Rb 4p": {"electrons_per_atom": 6.0, "centre_eV": -9.24, "lower_mark_eV": -9.4, "upper_mark_eV": -9.0}, "Po 6p": {"electrons_per_atom": 1.8, "centre_eV": -3.79, "lower_mark_eV": -6.0, "upper_mark_eV": -1.6}, "O 2p": {"electrons_per_atom": 5.0, "centre_eV": -2.08, "lower_mark_eV": -5.1, "upper_mark_eV": -0.7}, "H 1s": {"electrons_per_atom": 0.3, "centre_eV": -5.44, "lower_mark_eV": -6.9, "upper_mark_eV": -2.9}}, "shares_within_0.3_eV_of_the_valence_band_top_percent": {"O 2p": 80, "Po 6p": 7, "the rest": 13}, "shares_within_0.3_eV_of_the_conduction_band_bottom_percent": {"Po 6p": 49, "O 2p": 18, "H 1s": 1, "the rest": 32}, "shares_of_the_highest_filled_state_percent": {"O 2p": 81, "Po 6p": 5, "the rest": 14}, "shares_of_the_lowest_empty_state_percent": {"Po 6p": 44, "O 2p": 18, "the rest": 37}}, "structure": {"cell": {"a": 5.863, "b": 6.975, "c": 6.53, "alpha": 117.89, "beta": 114.54, "gamma": 93.41}, "sites": [["Rb", "2i", 0.1151, 0.3995, 0.2449], ["Po", "2i", 0.3487, 0.0432, 0.6817], ["O", "2i", 0.1462, 0.231, 0.5817], ["O", "2i", 0.3088, 0.8123, 0.2812], ["O", "2i", 0.4646, 0.7038, 0.8749], ["H", "2i", 0.3872, 0.5463, 0.8153]], "relaxed_in": "r²SCAN", "starting_structure": "a guess, made by putting other elements into another crystal's structure, with its cell estimated from like compounds, by learned potentials and a fit to DFT's volumes"}, "ground_state": {"method": "r²SCAN", "program": "our DFT code", "energy_above_hull_meV_per_atom": 0, "magnetic_order": "none"}, "notes_on_the_results": {"notes": ["The highest energy at which Rb 4p holds most of the states is −8.97 eV, and the next band begins 3.00 eV above that."]}, "run_times": {"this_property": ["Our DFT code, r²SCAN single point with density of states (12 atoms, 150 k-points, 1,200-point k-mesh for the density of states): 67 s on 16 vCPUs (Intel Xeon)."]}}